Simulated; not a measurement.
{"formula": "SbAsTeSe2", "space_group": "R3m", "property": "point defect", "of": {"defect": "As on Sb's site"}, "method": {"name": "HSE06 supercell at one k-point, with the atoms held where r²SCAN+rVV10 left them after a search in PBEsol, and corrected for its size", "program": "VASP 6.6.1, with our DFT code for the band gap and the permittivities, and pydefect 0.10.1 for the correction"}, "notes": ["An electron that might trap itself beside it wasn't sought. Only the nearest neighbours are listed, so longer bonds may be left out.", "The remaining notes are on the crystal's structure and ground state.", "The ground state's two gaps alone don't show whether spin–orbit coupling has inverted the bands.", "Without spin–orbit coupling, a narrow gap in r²SCAN+rVV10 of a compound of Sb, Te, Hg or Tl can be too wide as well as too narrow.", "With spin–orbit coupling a gap in r²SCAN+rVV10 is usually too narrow, unless the bands are inverted, so it needn't be nearer the real one than the gap without."], "caution": "Some of these results are doubtful; see the notes after them.", "values": {"host_band_gap_eV": 0.48, "stable_charges": [0], "transition_levels": []}, "structure": {"cell": {"a": 3.994, "c": 29.117}, "sites": [["Sb", "3a", 0, 0, 0], ["As", "3a", 0, 0, 0.2115], ["Te", "3a", 0, 0, 0.8235], ["Se", "3a", 0, 0, 0.3875], ["Se", "3a", 0, 0, 0.6035]], "relaxed_in": "r²SCAN+rVV10", "starting_structure": "a calculated one, made by putting other elements into a structure from the Materials Project or the Crystallography Open Database and relaxing it with the learned potential PET-OMat"}, "ground_state": {"method": "r²SCAN+rVV10", "program": "our DFT code", "energy_above_hull_meV_per_atom": 6, "magnetic_order": "none"}, "notes_on_the_results": {"notes": ["Charges from +2 to −2 were calculated, in a supercell of 50 atoms whose images lie 10.6 Å apart. There, at one mean-value k-point, away from Γ, VASP relaxed 15 defect structures with PBEsol, and then, with r²SCAN+rVV10, the best at each charge that the defect held. A relaxation stops, often at its first step in the second functional, once it is predicted to gain under 4 meV more in the first or 8 meV in the second, and that gain is counted. One that runs out of steps may have up to 50 meV left. The size correction (after Kumagai and Oba) uses a static permittivity of 20 to over 200 by axis, from our DFT code's perturbation theory with r²SCAN. That functional gives this crystal a direct gap of only 0.30 eV, so the permittivity is a rough one, from a coarse k-mesh that avoids the points of high symmetry.", "VASP then ran HSE06 on one of the defect's structures and on the perfect cell, with the atoms held. Those are the states that were stable in r²SCAN or might become so, and the hybrid hasn't tested any other charge. The valence-band top is the perfect cell's highest level, moved by r²SCAN's step from its k-point to the true top, and the gap of 0.5 eV is HSE06's by our DFT code. These values leave out spin–orbit coupling, which narrows the ground state's gap by 0.13 eV.", "The defect is neutral at every Fermi level, with no level found in the gap. No positive state was found to be stable in the gap. No negative state was found to be stable in the gap.", "Counting from the valence-band top, the study from r²SCAN+rVV10's energies, in the same gap, has no level in the gap.", "At a charge of 0, it has 6 Se at 2.60 to 2.91 Å, where Sb had 6 Se at 2.79 to 2.95 Å."], "on_the_method": {"known_error": "This sort of defect wasn't checked systematically, but donors' levels deeper than 0.1 eV were 0.3 eV from measured ones on average, and anion vacancies' 0.5 eV."}}, "run_times": {"this_property": ["Our DFT code, r²SCAN single point, 2 runs (5 atoms): 6 s (100 k-points) and 8 s (392 k-points) on 4 vCPUs (AMD EPYC).", "Our DFT code, r²SCAN single point with band energies, 3 runs (5 atoms, 200 k-points): from 6 s (bands at 3 k-points) to 18 s (bands at 104 k-points) on 4 vCPUs (AMD EPYC), summing to 32 s.", "Our DFT code, HSE06 single point with band energies (5 atoms, 121 k-points, bands at 6 k-points): 71 s on 16 vCPUs (Intel Xeon).", "Our DFT code, r²SCAN single point with band energies (5 atoms, 169 k-points, bands at 4 k-points): 5 s on 4 vCPUs (AMD EPYC 9R45).", "Our DFT code, r²SCAN DFPT permittivity and Born charges with their ground state (5 atoms, 100 k-points): 3.9 min on 4 vCPUs (AMD EPYC 9R45).", "Our DFT code, r²SCAN DFPT Γ-point phonons with their ground state (5 atoms, 100 k-points): 17 min on 4 vCPUs (Intel Xeon Platinum 8375C).", "pydefect, finite-size charge corrections, 12 runs: 2 to 4 s each on 4 vCPUs (AMD EPYC), summing to 33 s.", "Its runs, timed or not, include those on the perfect crystal, and the semilocal search for the defect's structures."]}}